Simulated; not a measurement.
{"material": "amorphous In₂₉Zn₂₉Sn₂₅Ga₁₇ oxide", "family": "amorphous oxide semiconductors", "design": {"base": "Zn", "second": "Ga", "second_percent": 17, "third": "Sn", "third_percent": 25, "fourth": "In", "fourth_percent": 29}, "nominal_atomic_percent": {"Ga": 6.85, "In": 11.69, "O": 59.68, "Sn": 10.08, "Zn": 11.69}, "method": "One cell of this glass, which learned potentials quenched from the melt and DFT then relaxed. One cell's values scatter about the glass's. Springs kept the hot anions from pairing. So fast a quench leaves more disorder than a real glass has, and the composition may really crystallise or unmix. VASP then calculated the cells in r²SCAN+rVV10 at one k-point, without spin. A cell counts as relaxed if no force is over 0.15 eV/Å. A learned potential proposes how the ions follow a strain or a field, and directions in which it slides are pinned. That can leave one cell's modulus a fifth too high. The moduli are Voigt's averages, an upper bound. Neighbours are counted within 1.32 times the cation's usual distance to its three nearest anions, and their means are over the cations. The mean bond length averages each kind of bond's median. The formation energy is from the elements' crystals and molecules, whose runs had their own cutoff and k-meshes, with no correction. The electrons' responses are plain r²SCAN's. The spectrum is of independent electrons on a finer mesh, with the empty bands raised by HSE06's shift. Tauc's line is fitted where α is 30,000 to 200,000 per cm, and no gap is given where it ends well below the cells' lowest transitions. The index is at 633 nm, from ε∞ in a finite field, with that spectrum's dispersion.", "check_against_measurements": {"summary": "Against measurements on dense films and bulk glasses of oxides and oxynitrides, this method's mean error, and its root-mean-square error in a change, were: density 1% low and 5% (45 cases); Young's modulus 18% low and 21% (29 cases); index 1% high and 3% (34 cases); dielectric constant κ 3% low and 37% (76 cases); Tauc gap 13% low and 23% (31 cases, and 1 with no value). Over amorphous materials of all sorts, they were 1% high and 2% for 50 bond lengths, and 1% high and 13% for 53 coordination numbers. No formation energy or thermal conductivity was compared.", "properties": {"density": {"bar": "met", "least_change_taken_as_resolved": "12%"}, "Young's modulus": {"bar": "missed, with an error in a change of 21% (23% among films), against a bar of 11% and 64% for predicting no change", "least_change_taken_as_resolved": "26%"}, "refractive index": {"bar": "missed, with an error in a change of 4.1% among films, against a bar of 3.5% and 19% for predicting no change", "least_change_taken_as_resolved": "7%"}, "dielectric constant κ": {"bar": "missed, with an error in a change of 37% (45% among films), against a bar of 15% and 90% for predicting no change", "least_change_taken_as_resolved": "57%"}, "mean bond length": {"bar": "missed, with an error in a change of 2.7% among films, against a bar of 2% and 22% for predicting no change", "least_change_taken_as_resolved": "4%"}, "mean coordination number": {"bar": "missed, with an error in a change of 13% (15% among films), against a bar of 10% and 69% for predicting no change", "least_change_taken_as_resolved": "17%"}}}, "atoms_in_the_cell": {"Ga": 7, "In": 11, "O": 59, "Sn": 10, "Zn": 12}, "density_g_per_cm3": 6.242, "youngs_modulus_gpa": 113.055, "mean_coordination": 5.125, "mean_bond_length_angstrom": 2.047, "formation_energy_ev_per_atom": -1.769, "bulk_modulus_gpa": 101.345, "shear_modulus_gpa": 43.017, "failures": [], "structure_from_the_learned_potential": {"cubic_cell_side_angstrom": 10.771, "positions_angstrom": {"Ga": [[5.351, 2.127, 2.914], [6.56, 7.788, 5.396], [3.656, 4.659, 1.539], [6.418, 0.504, 0.491], [1.251, 6.39, 4.008], [3.33, 6.857, 9.356], [8.54, 7.153, 7.851]], "In": [[5.198, 5.57, 6.611], [7.884, 3.827, 6.808], [2.801, 0.683, 4.689], [6.281, 3.925, 10.089], [1.29, 6.639, 0.568], [7.415, 0.333, 5.736], [8.576, 9.225, 0.112], [9.171, 7.41, 3.357], [4.931, 2.463, 7.217], [0.914, 2.132, 1.961], [6.764, 4.992, 3.364]], "O": [[10.067, 9.336, 3.763], [7.45, 6.76, 4.207], [10.632, 2.304, 10.695], [5.138, 5.636, 2.243], [9.534, 0.526, 5.989], [3.242, 5.946, 0.263], [7.535, 10.496, 1.834], [6.917, 1.929, 6.921], [0.911, 3.718, 3.326], [6.816, 7.246, 7.158], [10.453, 10.065, 1.062], [2.799, 5.471, 3.198], [1.409, 9.645, 9.232], [4.981, 0.695, 1.657], [9.114, 5.358, 7.775], [2.267, 8.525, 1.175], [6.498, 4.455, 5.361], [3.99, 0.138, 9.43], [1.494, 6.936, 9.271], [8.704, 5.005, 2.318], [3.792, 8.963, 7.489], [6.122, 4.175, 8.048], [6.696, 1.769, 10.008], [7.097, 9.352, 4.636], [8.34, 7.657, 1.462], [6.652, 5.965, 10.594], [3.674, 2.484, 3.611], [1.564, 2.228, 5.559], [6.543, 9.675, 10.322], [6.861, 10.156, 7.596], [0.675, 3.928, 7.856], [4.784, 3.324, 0.61], [2.328, 3.379, 0.989], [9.911, 8.142, 7.018], [6.738, 3.145, 2.385], [6.223, 0.984, 4.095], [1.651, 9.965, 6.055], [5.214, 8.337, 2.25], [8.378, 3.961, 10.519], [3.83, 3.908, 6.135], [10.244, 6.095, 4.575], [8.985, 7.49, 9.635], [1.685, 5.43, 5.642], [4.471, 8.147, 9.982], [10.502, 5.327, 10.753], [2.034, 0.755, 0.349], [9.208, 2.517, 8.14], [4.115, 9.918, 4.253], [9.224, 10.599, 9.434], [9.644, 1.98, 2.591], [3.533, 2.892, 8.765], [9.63, 3.53, 5.607], [1.46, 0.347, 3.094], [4.788, 7.193, 5.226], [0.973, 1.163, 8.182], [0.341, 7.155, 2.34], [3.842, 0.841, 6.594], [2.111, 8.045, 4.062], [3.731, 5.827, 7.99]], "Sn": [[5.783, 9.998, 3.134], [2.538, 10.634, 7.765], [1.068, 9.204, 2.601], [10.669, 2.098, 6.678], [8.595, 5.98, 0.388], [5.386, 9.439, 8.669], [3.388, 2.122, 10.551], [2.474, 3.85, 4.606], [0.251, 0.418, 10.043], [10.149, 3.817, 9.418]], "Zn": [[10.615, 5.283, 6.398], [3.022, 9.685, 10.708], [0.345, 8.168, 8.467], [9.889, 4.165, 3.754], [3.336, 8.633, 5.558], [9.294, 0.118, 2.687], [2.547, 4.336, 7.738], [5.523, 7.2, 0.76], [4.106, 7.081, 3.301], [8.491, 3.028, 1.524], [10.495, 9.595, 5.769], [7.856, 0.985, 8.597]]}}, "structure_relaxed_by_dft": {"cubic_cell_side_angstrom": 10.748, "positions_angstrom": {"Ga": [[5.331, 2.143, 2.864], [6.531, 7.795, 5.397], [3.641, 4.645, 1.541], [6.395, 0.503, 0.462], [1.238, 6.374, 3.995], [3.311, 6.86, 9.312], [8.502, 7.143, 7.842]], "In": [[5.184, 5.549, 6.584], [7.867, 3.813, 6.793], [2.804, 0.682, 4.682], [6.263, 3.926, 10.068], [1.301, 6.61, 0.577], [7.398, 0.346, 5.693], [8.56, 9.215, 0.13], [9.14, 7.411, 3.368], [4.922, 2.444, 7.225], [0.921, 2.132, 1.961], [6.762, 4.99, 3.359]], "O": [[10.045, 9.326, 3.761], [7.445, 6.736, 4.247], [10.616, 2.297, 10.679], [5.134, 5.616, 2.243], [9.514, 0.53, 5.972], [3.266, 5.946, 0.258], [7.518, 10.492, 1.821], [6.902, 1.922, 6.893], [0.909, 3.722, 3.317], [6.755, 7.267, 7.185], [10.438, 10.039, 1.062], [2.788, 5.462, 3.185], [1.409, 9.612, 9.226], [4.943, 0.689, 1.622], [9.079, 5.349, 7.773], [2.273, 8.493, 1.179], [6.487, 4.435, 5.343], [4.007, 0.136, 9.4], [1.472, 6.913, 9.254], [8.693, 5.009, 2.316], [3.777, 8.918, 7.48], [6.113, 4.17, 8.028], [6.67, 1.774, 9.956], [7.093, 9.34, 4.6], [8.318, 7.647, 1.471], [6.65, 5.961, 10.562], [3.648, 2.489, 3.571], [1.561, 2.221, 5.54], [6.55, 9.647, 10.276], [6.856, 10.127, 7.545], [0.674, 3.917, 7.849], [4.79, 3.295, 0.643], [2.312, 3.379, 0.955], [9.876, 8.112, 6.992], [6.753, 3.141, 2.377], [6.184, 0.995, 4.071], [1.647, 9.942, 6.044], [5.213, 8.316, 2.239], [8.359, 3.95, 10.495], [3.828, 3.882, 6.118], [10.211, 6.093, 4.582], [9.004, 7.491, 9.623], [1.681, 5.418, 5.642], [4.471, 8.132, 9.957], [10.489, 5.312, 10.741], [2.04, 0.738, 0.358], [9.192, 2.507, 8.129], [4.103, 9.886, 4.237], [9.21, 10.576, 9.415], [9.634, 1.981, 2.597], [3.533, 2.897, 8.767], [9.611, 3.525, 5.601], [1.466, 0.35, 3.086], [4.768, 7.174, 5.211], [0.978, 1.155, 8.169], [0.324, 7.144, 2.328], [3.836, 0.83, 6.586], [2.106, 8.029, 4.045], [3.725, 5.814, 7.96]], "Sn": [[5.762, 9.983, 3.111], [2.534, 10.595, 7.756], [1.066, 9.188, 2.591], [10.651, 2.094, 6.667], [8.585, 5.973, 0.399], [5.396, 9.391, 8.625], [3.403, 2.095, 10.542], [2.465, 3.842, 4.602], [0.26, 0.413, 10.025], [10.128, 3.808, 9.406]], "Zn": [[10.586, 5.305, 6.402], [3.036, 9.652, 10.69], [0.284, 8.153, 8.503], [9.857, 4.15, 3.753], [3.316, 8.601, 5.553], [9.269, 0.124, 2.705], [2.536, 4.329, 7.721], [5.472, 7.156, 0.752], [4.085, 7.082, 3.288], [8.488, 3.008, 1.507], [10.469, 9.568, 5.764], [7.846, 0.978, 8.557]]}}, "run_times": ["melt and quench on the learned potential PET-MAD-S 1.6 (with VASP's single points, to correct its pressure), 6 runs (97 to 104 atoms): 3,368 to 4,942 s each on 16 vCPUs (AMD EPYC).", "r²SCAN+rVV10 relaxation in VASP, 6 runs (97 to 104 atoms): 1,038 to 3,301 s each on 16 vCPUs (AMD EPYC, Intel Xeon).", "r²SCAN response to a field in VASP, 4 runs (97 to 104 atoms): 2,032 to 3,230 s each on 16 vCPUs (AMD EPYC, Intel Xeon).", "r²SCAN+rVV10 force constants in VASP, 4 runs (97 to 104 atoms): 2,069 to 2,419 s each on 16 vCPUs (AMD EPYC, Intel Xeon).", "r²SCAN+rVV10 elastic constants in VASP, 6 runs (97 to 104 atoms): 2,927 to 3,905 s each on 16 vCPUs (AMD EPYC, Intel Xeon).", "HSE06 levels in VASP, 4 runs (97 to 104 atoms): 313 to 400 s each on 16 vCPUs (AMD EPYC, Intel Xeon).", "r²SCAN optical spectrum in VASP, 4 runs (97 to 104 atoms): 1,258 to 2,715 s each on 16 vCPUs (AMD EPYC, Intel Xeon)."]}